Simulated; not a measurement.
{"formula": "P4O10", "space_group": "I-43m", "property": "relaxed structure and ground state", "method": {"name": "PBE", "program": "dft", "in_general": "The crystal is relaxed with density functional theory in a plane-wave PAW code, using PBE, a GGA functional, with spin. DFT starts from a learned potential's guess (PET-MAD or PET-OMat) where that lies near the starting structure, and from the starting structure too where the guess goes far. A few collinear magnetic orders are tried wherever a moment survives, and the relaxation keeps the starting symmetry unless such an order lowers it. All this is at 0 K, for perfectly ordered crystals, without zero-point energy, spin–orbit coupling, a Hubbard U or long-range dispersion forces."}, "notes": ["Its formula, as written here, counts as 2 formula units."], "caution": "Some of these results are doubtful; see the notes after them.", "values": {"volume_Å3_per_atom": 19.42, "density_g_per_cm3": 1.73, "formation_energy_eV_per_atom": -1.926, "band_gap_eV": 5.61, "least_direct_gap_eV": 5.71, "magnetic_order": "none"}, "structure": {"cell": {"a": 8.162}, "sites": [["P", "8c", 0.1229, 0.1229, 0.1229], ["O", "8c", 0.2256, 0.2256, 0.2256], ["O", "12e", 0.2191, 0, 0]], "relaxed_in": "PBE", "starting_structure": "a measured one from the Crystallography Open Database", "before_relaxation": {"space_group": "R3c", "cell": {"a": 10.229, "c": 13.526}, "sites": [["P", "6a", 0, 0, 0], ["P", "18b", 0.0152, 0.1641, 0.1688], ["O", "6a", 0, 0, 0.3883], ["O", "18b", 0.0169, 0.1468, 0.0515], ["O", "18b", 0.0275, 0.2974, 0.207], ["O", "18b", 0.1417, 0.0169, 0.7004]]}}, "measured": ["The calculation began from the structure of COD 2310555 (Cruickshank, Acta Crystallographica 17, 677, 1964)."], "notes_on_the_results": {"notes": ["Relaxed P₄O₁₀ (its formula unit is taken as P₂O₅): space group I-43m, 14 atoms in the primitive cell, 19.42 Å³ per atom, 1.73 g/cm³", "The crystal began in space group R3c with 28 atoms in the primitive cell, and ended within 0.03 Å of this higher symmetry.", "Neighbours: P has 4 O (1 at 1.45 and 3 at 1.62 Å). O1 has 1 P at 1.45 Å. O2 has 2 P at 1.62 Å (122° apart).", "The strongest bonds, judged by their lengths, form separate P₄O₁₀ groups, and the shortest contact between those is O–O at 3.20 Å.", "DFT ends in this structure both from the starting structure and from a learned potential's guess.", "Formation energy: −1.926 eV per atom, from black P (space group Cmce; measured enthalpies usually start from red P or else from white P, which lies higher) and O₂ molecules.", "Magnetism: no moments survive from a start with parallel spins.", "Band gap (PBE): 5.61 eV, indirect, from H to Γ. The least direct gap is 5.71 eV, at Γ."], "on_the_method": {"caveats": ["Its layers, chains or molecules are all but unbound in this functional, so its volume probably depends on where the relaxation stopped."]}}, "run_times": {"this_calculation": ["PBE single point, 3 runs (spin-polarised): from 5 s (14 atoms, 32 k-points) to 12 s (28 atoms, 3×3×3 k-mesh) on 4 vCPUs (AMD EPYC), summing to 28 s.", "PBE relaxation, 4 runs: from 15 s (14 atoms, 32 k-points, 2 steps) to 96 s (28 atoms, 3×3×3 k-mesh, 14 steps) on 4 vCPUs, summing to 2.6 min.", "PBE relaxation, 3 runs (28 atoms, 2 steps): from 5 s (3×3×3 k-mesh) to 8 s (108 k-points) on 16 vCPUs (AMD EPYC), summing to 18 s.", "PBE single point with band energies, 2 runs (14 atoms, 32 k-points): 14 s (bands at 19 k-points) and 17 s (bands at 4 k-points) on 4 vCPUs (Intel Xeon).", "Together these used 19 vCPU-minutes."]}}